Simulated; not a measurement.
{"formula": "Y2Au4ZnIn", "space_group": "P4/mmm", "property": "plasma frequency and Fermi velocity", "method": {"name": "r²SCAN", "program": "The DFT code and BoltzTraP2 26.3.1", "known_error": "In our tests on 28 metals, its plasma frequencies missed the measured ones by 13% in the median and were mostly too high, most of all in the magnets Fe and FeSn, at 1.7 and 2.6 times the measured."}, "notes": ["BoltzTraP2 interpolated the bands from 770 irreducible k-points. The sums over the Fermi surface are at 300 K, without spin–orbit coupling. The plasma frequency is Drude's, unscreened. All electrons are taken to have one mean free path λ, which isn't calculated. Correlations that make electrons heavier are left out."], "structure": {"cell": {"a": 4.864, "c": 6.852}, "sites": [["Y", "1a", 0, 0, 0], ["Y", "1d", 0.5, 0.5, 0.5], ["Au", "4i", 0, 0.5, 0.2615], ["Zn", "1b", 0, 0, 0.5], ["In", "1c", 0.5, 0.5, 0]], "relaxed_in": "r²SCAN", "starting_structure": "a calculated one from the Open Quantum Materials Database"}, "values": {"plasma_frequency_eV": 6.07, "rms_fermi_velocity_1e5_m_per_s": 8.06, "resistivity_times_mean_free_path_1e-16_ohm_m2": 11.5, "lowest_plasma_frequency_eV": 6.01, "highest_plasma_frequency_eV": 6.21, "resistivity_times_mean_free_path_along_best_axis_1e-16_ohm_m2": 11.1, "resistivity_times_mean_free_path_along_worst_axis_1e-16_ohm_m2": 11.7}, "ground_state": {"method": "r²SCAN", "program": "dft", "energy_above_hull_meV_per_atom": 41, "magnetic_order": "none"}, "notes_on_the_results": {"notes": ["The plasma frequency is 6.01 eV in the ab plane and 6.21 along c, with a root mean square of 6.07. On their own k-mesh, these sums have 0.44 states per eV and atom at the Fermi level.", "The resistivity times λ is 11.7 × 10⁻¹⁶ Ω m² in the ab plane and 11.1 along c, with a harmonic mean of 11.5."]}, "run_times": {"this_property": ["r²SCAN single point with band energies, 2 runs (8 atoms, 256 k-points): 24 s (bands at 60 k-points) and 35 s (bands at 135 k-points) on 4 vCPUs (Intel Xeon).", "r²SCAN single point with band energies, 5 runs (8 atoms, 256 k-points): from 8 s to 18 s (both of those: bands at 320 k-points) on 16 vCPUs (AMD EPYC), summing to 75 s.", "BoltzTraP2, band interpolation and Boltzmann transport, 4 runs (8 atoms): from 14 s (6 bands, 320 irreducible k-points) to 24 s (6 bands, 770 irreducible k-points) on 4 vCPUs (AMD EPYC), summing to 71 s.", "Together these used 29 vCPU-minutes."]}}